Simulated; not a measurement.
{"formula": "K2TeBr2Cl4", "space_group": "I4/m", "property": "refractive index and optical absorption", "method": {"name": "r²SCAN+rVV10 by independent particles, moved to HSE06's gap, without excitons, local fields, phonons or spin–orbit coupling", "program": "dft", "known_error": "In our tests on 54 crystals with direct gaps over 1.2 eV, it missed the refractive index measured below the gap by 3% on average, while Abbe numbers were about a quarter too high, and absorption near the edge was often only half the measured."}, "notes": ["The onsets share the error of HSE06's gap. In our tests on 150 semiconductors to which it gave 1 to 4 eV, HSE06 missed the measured gap by 0.3 eV on average, and was up to about 1 eV too narrow in ionic ones.", "Coordinates of k are in the reciprocal axes of the conventional cell.", "The remaining notes are on the crystal's structure and ground state.", "The gap of a halide in r²SCAN+rVV10 is typically 25 to 35% too narrow, by our tests.", "With spin–orbit coupling a gap in r²SCAN+rVV10 is usually too narrow, so it needn't be nearer the real one than the gap without."], "caution": "Some of these results are doubtful; see the notes after them.", "values": {"refractive_index_at_long_wavelengths": 2.07, "electronic_permittivity": 4.27, "refractive_index_at_589_nm": 2.2, "refractive_index_at_589_nm_by_polarisation": {"across c": 2.12, "along c": 2.36}, "birefringence_at_long_wavelengths": 0.16, "birefringence_at_589_nm": 0.246, "abbe_number": 9.1, "onset_of_direct_absorption_at_1_per_μm_eV": 3.34, "onset_above_band_gap_eV": 0.37, "onset_of_direct_absorption_at_10_per_μm_eV": 3.38, "direct_absorption_at_589_nm_per_μm": 0, "efficiency_of_an_ideal_solar_cell_0.5_μm_thick_by_direct_absorption_percent": 1.8}, "structure": {"cell": {"a": 7.058, "c": 10.682}, "sites": [["K", "4d", 0, 0.5, 0.25], ["Te", "2a", 0, 0, 0], ["Br", "4e", 0, 0, 0.2542], ["Cl", "8h", 0.1863, 0.3088, 0]], "relaxed_in": "r²SCAN+rVV10", "starting_structure": "a calculated one, made by putting other elements into a structure from the Materials Project or the Crystallography Open Database and relaxing it with the learned potential PET-OMat"}, "ground_state": {"method": "r²SCAN+rVV10", "program": "dft", "energy_above_hull_meV_per_atom": 4, "magnetic_order": "none"}, "notes_on_the_results": {"notes": ["Every transition is moved up by 0.49 eV, which makes the least direct gap 3.34 eV, as in HSE06. The band gap in HSE06 is 2.96 eV, and without phonons nothing is absorbed between the two.", "The transition across r²SCAN+rVV10's least direct gap, at the zone-boundary point k = (0.5, 0, 0.5), is allowed: its Kane energy 2|p|²/m is 1.58 eV, as a mean over polarisations (0.67 across c and 3.4 along c).", "Up to 10 eV, the mean ε₂, smoothed by 0.1 eV, has peaks of 6.1 at 3.6 eV, 6.3 at 4.3 eV, 5.1 at 5.2 eV and 5.3 at 5.9 eV.", "Sunlight (AM1.5G) offers 2.1 mA/cm² above the band gap of 2.96 eV, of which a film 500 nm thick on a mirror, with no reflection at its front, absorbs 0.7 by direct transitions. With only the radiative loss of a perfect absorber with that gap, a film's efficiency would be 1.8%. With so indirect a gap a real film also absorbs with a phonon's help, as silicon does, and could be far more efficient.", "Spin–orbit coupling, which is left out, narrows the least direct gap by 0.12 eV, and may move the onsets by as much."]}, "run_times": {"this_property": ["HSE06 single point (9 atoms, 4×4×4 k-mesh): 12 s on 16 vCPUs (Intel Xeon).", "r²SCAN+rVV10 single point with independent-particle optics (9 atoms, 4×4×4 k-mesh, 86 bands, k·p interpolation between the k-points): 45 s on 4 vCPUs (Intel Xeon).", "r²SCAN+rVV10 single point with independent-particle optics (9 atoms, 4×4×4 k-mesh, 1 k-point for the optics, 21 empty bands): 29 s on 4 vCPUs (Intel Xeon).", "Together these used 8.1 vCPU-minutes."]}}